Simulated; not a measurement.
{"formula": "Ca2Pt3In", "space_group": "R-3m", "property": "orbital make-up of the electronic states", "method": {"name": "r²SCAN, with Löwdin's projections of the states", "program": "our DFT code", "known_error": "In our tests on 61 crystals, our DFT code and VASP agreed within 0.05 eV on a centre and 1 point on a share nine times in ten, but another choice of orbitals often changes a share by 10 to 60% of itself, and typically moves a centre by 0.1 eV, or by 0.3 for an early metal's d and 0.7 for a metal's p."}, "notes": ["Our DFT code projects the states on free atoms' orbitals, made orthogonal by Löwdin's method, and our own script averages over energy, so counts and shares are approximate.", "A shell's centre is the mean energy of the middle 80% of its filled states, over all its element's atoms, and its marks are the means around their 10% and 90% points. Its count includes its share of the bonds, so a formally empty shell has one too.", "Energies are from the Fermi level, and states are counted down to −12 eV, or −17 for In 5s and In 5p. A shell may have gaps between its marks, so its centre is a mean and needn't be a level. Weight in a distant band can pull a mark far out, and the centre too.", "Densities of states are of both spins, and are converged to about 5%, except beside narrow peaks and in dips. Those at the Fermi level are averaged over about 0.1 eV, so beside a steep edge they take in its tail.", "The rest of the states lies in shells that aren't named, such as most elements' outer s, or in no orbital, as between the atoms. Most metals' empty p shells aren't projected on, so their neighbours' counts and shares take in part of that weight.", "The empty d shell of Ca is projected on for the shares, and not for the counts.", "The d shell of Ca is wide enough to take in part of the neighbours' states, so its weight at the Fermi level can be too high.", "These states are calculated without spin–orbit coupling, which would split In 5p and Pt 5d."], "values": {"filled_shells": {"Pt 5d": {"electrons_per_atom": 9.2, "centre_eV": -3.2, "lower_mark_eV": -4.8, "upper_mark_eV": -1.6}, "In 5s": {"electrons_per_atom": 1.3, "centre_eV": -6.43, "lower_mark_eV": -8.5, "upper_mark_eV": -1.2}, "In 5p": {"electrons_per_atom": 2.6, "centre_eV": -3.43, "lower_mark_eV": -6.0, "upper_mark_eV": -0.6}}, "states_at_the_fermi_level_per_eV_per_atom": 0.41, "mean_states_per_eV_per_atom_in_ranges_from_the_fermi_level": {"−1.5 to 0 eV": 0.44, "−0.3 to 0 eV": 0.45, "0 to 0.3 eV": 0.36, "0 to 1.5 eV": 0.42}, "shares_at_the_fermi_level_percent": {"Pt 5d": 31, "Ca 3d": 21, "In 5p": 19, "In 5s": 2, "the rest": 27}, "states_at_the_fermi_level_per_eV_per_atom_of_its_element": {"Ca 3d": 0.26, "Pt 5d": 0.25, "In 5s": 0.054, "In 5p": 0.48}}, "structure": {"cell": {"a": 5.645, "c": 12.995}, "sites": [["Ca", "6c", 0, 0, 0.3768], ["Pt", "9d", 0.5, 0, 0.5], ["In", "3a", 0, 0, 0]], "relaxed_in": "r²SCAN", "starting_structure": "a calculated one from the Alexandria database"}, "ground_state": {"method": "r²SCAN", "program": "our DFT code", "energy_above_hull_meV_per_atom": 33, "magnetic_order": "none"}, "notes_on_the_results": {"notes": ["Within 1.5 eV of the Fermi level the density of states, per eV and atom and averaged over about 0.1 eV, is highest (0.56) at the lower end of that range. Within 1.5 eV of the Fermi level it is lowest (0.32) at −0.40 eV."]}, "run_times": {"this_property": ["Our DFT code, r²SCAN single point with density of states, 2 runs (6 atoms, 8×8×8 k-mesh, 14×14×14 k-mesh for the density of states): 11 to 14 s each on 16 vCPUs (AMD EPYC).", "Of these, the runs added for the analysis of the shells (methods run: r²SCAN) used 2.9 vCPU-minutes.", "Of these, the runs added for the analysis of the Fermi level (methods run: r²SCAN) used 3.7 vCPU-minutes.", "A calculation may also rest on runs that weren't added for it."]}}